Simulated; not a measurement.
{"formula": "CaCo6P4", "space_group": "P-6m2", "property": "altermagnetism and spin splitting", "method": {"name": "r²SCAN", "program": "dft", "known_error": "Its classing of a given order agreed with a second analysis for all 137 antiferromagnets in our tests, so it is as sure as the calculated order and structure."}, "notes": ["The remaining notes are on the crystal's structure and ground state.", "r²SCAN puts the magnetic metals Cr, Fe and Co too low in energy beside many of their compounds, so one that has been made can seem unstable, most of all where that element is among its competing phases.", "r²SCAN can give a metal moments that are too large, or that the real one lacks, and can choose the wrong order."], "caution": "The crystal's structure or ground state is in some doubt; see the notes after the results.", "values": {"is_altermagnet": false, "largest_spin_moment_within_a_sphere_μB": 0.64}, "structure": {"cell": {"a": 6.513, "c": 3.479}, "sites": [["Ca", "1a", 0, 0, 0], ["Co", "3j", 0.5347, 0.4653, 0], ["Co", "3k", 0.2042, 0.7958, 0.5], ["P", "1c", "1/3", "2/3", 0], ["P", "3k", 0.8112, 0.1888, 0.5]], "relaxed_in": "r²SCAN", "starting_structure": "a calculated one from the Open Quantum Materials Database"}, "ground_state": {"method": "r²SCAN", "program": "dft", "energy_above_hull_meV_per_atom": 35, "magnetic_order": "antiferromagnetic", "kind_of_order_is_decided_in_this_method": false}, "notes_on_the_results": {"notes": ["In the calculated order, spins are parallel out to 2.52 Å, and opposed in 2/3 of the Co1–Co1 pairs at 2.58 Å and in none of the Co1–Co2 pairs at 2.65 Å. An element's sites are numbered as they come in the structure. The real crystal's pattern can be another.", "It isn't an altermagnet, since a translation takes one spin's atoms to the other's, which makes the two spins' bands the same at every k-point. None of the orders that were searched is one.", "The remaining notes are on the crystal's structure and ground state.", "The magnetic order is undecided, since the lowest states are too close to rank with confidence."]}}